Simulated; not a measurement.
{"formula": "La2ZnZrO6", "space_group": "R-3", "property": "refractive index and optical absorption", "method": {"name": "r²SCAN by independent particles, moved to HSE06's gap, without excitons, local fields, phonons or spin–orbit coupling", "program": "dft", "known_error": "In our tests on 54 crystals with direct gaps over 1.2 eV, it missed the refractive index measured below the gap by 3% on average, while Abbe numbers were about a quarter too high, and absorption near the edge was often only half the measured."}, "notes": ["r²SCAN misplaces the f levels of La, so the transitions from or to them are unreliable.", "Coordinates of k are in the reciprocal axes of the conventional cell.", "The remaining notes are on the crystal's structure and ground state.", "The gap in r²SCAN is typically 20 to 30% too narrow, by our tests."], "structure": {"cell": {"a": 5.782, "c": 13.79}, "sites": [["La", "6c", 0, 0, 0.2462], ["Zn", "3a", 0, 0, 0], ["Zr", "3b", 0, 0, 0.5], ["O", "18f", 0.0015, 0.4097, 0.2493]], "relaxed_in": "r²SCAN", "starting_structure": "a calculated one from the Alexandria database"}, "values": {"refractive_index_at_long_wavelengths": 2.06, "electronic_permittivity": 4.23, "refractive_index_at_589_nm": 2.09, "refractive_index_at_589_nm_by_polarisation": {"across c": 2.12, "along c": 2.03}, "birefringence_at_long_wavelengths": 0.091, "birefringence_at_589_nm": 0.095, "abbe_number": 42, "onset_of_direct_absorption_at_1_per_μm_eV": 5.75, "onset_above_band_gap_eV": 0.04, "onset_of_direct_absorption_at_10_per_μm_eV": 6.07, "direct_absorption_at_589_nm_per_μm": 0, "efficiency_of_an_ideal_solar_cell_0.5_μm_thick_by_direct_absorption_percent": 0.0}, "ground_state": {"method": "r²SCAN", "program": "dft", "energy_above_hull_meV_per_atom": 57, "magnetic_order": "none"}, "notes_on_the_results": {"notes": ["Every transition is moved up by 1.43 eV, which makes the least direct gap 5.71 eV, as in HSE06. That is also its band gap.", "The transition across r²SCAN's least direct gap, at the zone-boundary point k = (0.5, 0, 0.5), is weak: its Kane energy 2|p|²/m is 0.25 eV, as a mean over polarisations (0.24 across c and 0.29 along c). The first transition at that point whose mean Kane energy is 1 eV or more lies 1.28 eV higher.", "The polarisations' onsets lie close together: their spread, from where one reaches 1 per μm to where all do, is 0.03 eV.", "Up to 13 eV, the mean ε₂, smoothed by 0.1 eV, has peaks of 5.7 at 7.6 eV and 6.7 at 8.9 eV.", "The onsets share the error of HSE06's gap. In our tests on crystals other than halides to which it gave 4 to 6 eV, HSE06 missed 14 measured band gaps by 0.4 eV on average, nearly always too narrow, and 28 edges of absorption by as much, either way."]}, "run_times": {"this_property": ["HSE06 single point with band energies (10 atoms, 50 k-points, bands at 2 k-points): 14 s on 16 vCPUs (AMD EPYC).", "r²SCAN single point with independent-particle optics (10 atoms, 5×5×5 k-mesh, 100 bands, k·p interpolation between the k-points): 39 s on 4 vCPUs (AMD EPYC).", "r²SCAN single point with independent-particle optics (10 atoms, 5×5×5 k-mesh, 1 k-point for the optics, 47 empty bands): 11 s on 4 vCPUs (AMD EPYC).", "Together these used 7.1 vCPU-minutes."]}}